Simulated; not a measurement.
{"formula": "Ni3Si2", "space_group": "Fdd2", "property": "electric field gradients and quadrupole couplings", "method": {"name": "r²SCAN", "program": "our DFT code", "known_error": "In our tests on 74 crystals, 83 quadrupole couplings of various elements lay typically 10% from the measured ones, and within 25% four times in five, though small ones can be far off."}, "notes": ["The gradients are for atoms at rest. Vzz is the tensor's principal value of largest size. A coupling is the size of eQVzz/h, for the isotope's tabulated quadrupole moment Q (Stone, IAEA, INDC(NDS)-0833, 2021). A site's number counts its element's sites in the structure's order."], "caution": "Some of these results are doubtful; see the notes after them.", "structure": {"cell": {"a": 8.294, "b": 11.571, "c": 4.47}, "sites": [["Ni", "8a", 0, 0, 0], ["Ni", "16b", 0.0509, 0.1048, 0.4933], ["Si", "16b", 0.0328, 0.199, 0.9566]], "relaxed_in": "r²SCAN", "starting_structure": "a calculated one from the Alexandria database"}, "values": {"sites": {"Ni1": {"Vzz_1e21_V_per_m2": -3.94, "asymmetry": 0.66, "Vzz_axis": "along c", "isotope": "61Ni", "quadrupole_coupling_size_MHz": 15.4, "highest_NQR_line_MHz": 8.27}, "Ni2": {"Vzz_1e21_V_per_m2": -5.03, "asymmetry": 0.69, "Vzz_axis": "at 49° to its shortest bond (to Si)", "isotope": "61Ni", "quadrupole_coupling_size_MHz": 19.7, "highest_NQR_line_MHz": 10.6}, "Si": {"Vzz_1e21_V_per_m2": 2.21, "asymmetry": 0.81}}}, "ground_state": {"method": "r²SCAN", "program": "our DFT code", "energy_above_hull_meV_per_atom": 80, "magnetic_order": "none"}, "notes_on_the_results": {"notes": ["By Löwdin's projections, Ni1's d orbitals hold 8.92 electrons, and dxy + dx²−y² − (dxz + dyz)/2 − dz² is −0.08, with z along the axis of Vzz; Ni2's d orbitals hold 8.91 electrons, and dxy + dx²−y² − (dxz + dyz)/2 − dz² is −0.07, with z along the axis of Vzz. These counts move charge from anions to cations, so they compare only between sites with like neighbours, and to about 0.03 electron. A positive imbalance makes Vzz more positive, but uneven p orbitals, which aren't counted, often outweigh it.", "The gradient at Ni1 and Ni2 is less sure than the known error says. In our repeats of gradients over 0.3 × 10²¹ V/m² that passed our other checks, our DFT code's and VASP's sizes differed by over a quarter at 17 of 48 sites of Ni and 12 of 44 of Ir, against 4% of all others.", "At Si, a coarser mesh of k-points may change the gradient by up to a quarter, or by 0.04 × 10²¹ V/m² where it is small.", "Where the asymmetry is near 1, Vzz's sign and axis say little.", "The remaining notes are on the crystal's structure and ground state.", "Another structure of this formula, one from the Materials Project in space group Cmcm, lies 76 meV per atom below the crystal."]}, "run_times": {"this_property": ["Our DFT code, r²SCAN single point with electric field gradients, 2 runs (10 atoms): 27 s (3,888 k-points) and 28 s (1,920 k-points) on 16 vCPUs (AMD EPYC).", "Our DFT code, r²SCAN single point (10 atoms, 864 k-points): 76 s on 4 vCPUs (AMD EPYC).", "Together these used 20 vCPU-minutes."]}}